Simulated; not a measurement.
{"formula": "PtCrSe4", "space_group": "C2/m", "property": "magnetic ground state among collinear orders", "method": {"name": "r²SCAN+rVV10", "program": "dft", "known_error": "On metals of V to Ni other than oxides and halides in our tests, it told rightly whether a magnet has a net moment or is an antiferromagnet in 82 of 96, made strong magnets' net moments 14% too large on average, and gave moments to 13 of 22 that have no magnetic order. Its competing phases and elements may have used any of our builds. Put on one zero, their energies agreed within 0.13 meV per atom in nine of ten, but about one magnetic run in fifty ended in another state."}, "notes": ["The moments are spins alone, and a site's is that within a sphere whose radius is about 0.4 of its atom's shortest bond.", "A label such as Se1 counts that element's sites, in the structure's order.", "The values with spin–orbit coupling rest on a further run, with no atom moved and the spins started along c. All the others leave it out.", "Plain r²SCAN's moments in the antiferromagnetic metals that we tested were about right where the measured ones are large, but 1 to 2 μB too high where those are about 2 μB or less. Plain r²SCAN also gives moments, small or large, to many metals that have no magnetic order.", "Without a U, r²SCAN+rVV10 can turn an insulating sulfide or selenide with moments into a metal, as r²SCAN did GaV₄S₈ in our tests, though most such metals had no gap in HSE06 either."], "caution": "Some of these results are doubtful; see the notes after them.", "structure": {"cell": {"a": 12.331, "b": 3.689, "c": 6.313, "beta": 120.63}, "sites": [["Pt", "2a", 0, 0, 0], ["Cr", "2d", 0, 0.5, 0.5], ["Se", "4i", 0.1271, 0, 0.4636], ["Se", "4i", 0.3733, 0, 0.0377]], "relaxed_in": "r²SCAN+rVV10", "starting_structure": "a calculated one from the Alexandria database"}, "values": {"magnetic_order": "antiferromagnetic", "kind_of_order_is_decided_in_this_method": true, "net_moment_μB_per_formula_unit": 0.0, "site_moments_μB": {"Cr": [2.77, -2.77], "Se1": [0.12, -0.12], "Se2": [0.05, -0.05]}, "with_spin_orbit": {"sizes_of_spin_moments_μB": {"Cr": 2.78}}, "without_it_on_the_same_k_points": {"sizes_of_spin_moments_μB": {"Cr": 2.77}}, "list_of_orders": [{"order": "the ground state's order (spins opposed in none of the Cr–Cr pairs at 3.69 Å, all at 6.31 Å, none at 6.44 Å and all at 6.46 Å)", "energy_meV_per_magnetic_atom": -13.9}, {"order": "spins opposed in none of the Cr–Cr pairs at 3.69 Å, all at 6.31 Å, all at 6.44 Å and none at 6.46 Å", "energy_meV_per_magnetic_atom": -5.2}, {"order": "parallel spins", "energy_meV_per_magnetic_atom": 0}, {"order": "spins opposed in none of the Cr–Cr pairs at 3.69 Å, none at 6.31 Å, all at 6.44 Å and all at 6.46 Å", "energy_meV_per_magnetic_atom": 9.5}, {"order": "spins opposed in all of the Cr–Cr pairs at 3.69 Å, none at 6.31 Å, half at 6.44 Å and half at 6.46 Å", "energy_meV_per_magnetic_atom": 26}]}, "ground_state": {"method": "r²SCAN+rVV10", "program": "dft", "energy_above_hull_meV_per_atom": 37}, "notes_on_the_results": {"notes": ["By their coarse meshes of k-points, the list's energies can be several meV off.", "Spins are parallel out to 3.69 Å, and opposed in all of the Cr–Cr pairs at 6.31 Å and in none at 6.44 Å. The spins form alternating (001) layers, 5.4 Å apart.", "This is the lowest state found from eight collinear starts. The list's distances and energies, per Cr, are from rougher runs with fewer k-points, on the structure relaxed from parallel spins. With the two compared states relaxed and with the full k-points, this state lies 11.9 meV per Cr below parallel spins. The list leaves out further states, from +23 up."]}}